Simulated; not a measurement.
{"formula": "FeAsO4", "space_group": "P-1", "property": "vacancy", "of": {"defect": "As vacancy", "charge": 0}, "method": {"name": "r²SCAN+U (U = 2.5 eV on Fe) supercell, relaxed in a fixed cell", "program": "dft", "known_error": ""}, "notes": ["It is in an antiferromagnetic supercell of 96 atoms that repeats every 10.6 Å.", "In the compound the chemical potential of As is at most its element's, and wherever it is lower, the vacancy costs less by as much.", "Only the neutral defect was calculated, though in a crystal with a gap a charged one may cost less.", "The remaining notes are on the crystal's structure and ground state.", "In our tests on oxides, the gap in r²SCAN with a U missed measured ones by 0.5 eV on average, and was about as often too wide as too narrow.", "r²SCAN+U can choose the wrong magnetic order, or give one to a crystal that really has none."], "caution": "Some of these results are doubtful; see the notes after them.", "structure": {"cell": {"a": 5.308, "b": 5.394, "c": 6.503, "alpha": 72.18, "beta": 86.59, "gamma": 68.7}, "sites": [["Fe", "2i", 0.2066, 0.2616, 0.2009], ["As", "2i", 0.167, 0.1323, 0.725], ["O", "2i", 0.0834, 0.3593, 0.8774], ["O", "2i", 0.1087, 0.9446, 0.293], ["O", "2i", 0.2594, 0.2873, 0.4846], ["O", "2i", 0.4223, 0.844, 0.865]], "relaxed_in": "r²SCAN+U (U = 2.5 eV on Fe)", "starting_structure": "a guess, made by putting other elements into another crystal's structure, and relaxing or resizing it with learned potentials"}, "values": {"formation_energy_with_its_atom_put_in_its_element_eV": 8.48, "element_as": "black As (space group Cmce, not its usual form)", "change_of_net_moment_muB": 1.0}, "ground_state": {"method": "r²SCAN+U", "program": "dft", "energy_above_hull_meV_per_atom": 0, "magnetic_order": "antiferromagnetic"}, "notes_on_the_results": {"notes": ["Those differ slightly, which adds to the error of any difference between the runs, and can by itself fail a check.", "Relaxing moves the nearest atoms: 4 O by between 0.72 Å inwards and 0.18 Å outwards. That counts only the distance from the site, and the whole move is up to 1.68 Å. The distances that shorten by 0.4 Å or more, to under 3.6 Å, are 2 O–O from 2.77 to 1.34 Å, 1 Fe–O from 3.75 to 2.21 Å, 1 As–Fe from 4.71 to 3.51 Å, 1 Fe–O from 4.47 to 2.84 Å, 1 Fe–O from 3.65 to 2.93 Å, 1 Fe–O from 3.45 to 3.04 Å and 8 more, which may include new bonds. One further Fe atom moves by 1.1 Å.", "The crystal's gap in r²SCAN+U is 3.07 eV, and the vacancy leaves 5.0 electrons in it, about 0.7 eV above the valence band (from 0.4 to 1.0 eV in this cell), and 5.0 empty states in it, about 2.4 eV above the valence band. Further empty levels lie down to about 0.2 eV under the conduction band, and further filled levels lie up to about 0.1 eV above the valence band.", "If As's charge in the crystal is +5, as was assumed, its vacancy leaves five holes. A U can hold them on single atoms, so relaxations were started with them on chosen atoms, and with none chosen. In the lowest, no single atom with a U takes up much of them. Of the three starts, one ended in that state. The start on 1 Fe at 3.2 Å, 3 Fe at 3.3 Å and 1 Fe at 3.4 Å ended with them on no single atom with a U, 0.02 eV higher. The start on 1 Fe at 3.2 Å, 3 Fe at 3.3 Å and 1 Fe at 4.7 Å ended with them on no single atom with a U, 0.02 eV higher. No start put a lone hole on a single anion. Other placements may be lower.", "A learned potential (PET-OMat) gave DFT its first guess. It also pushed the atoms around this vacancy to look for other minima, and the lowest that it reached in that way led DFT to the form that counts. Such a search can miss a still lower one. Five further starting structures for DFT had a new bond or two between the vacancy's anions, or one anion moved into the empty site. Those gave no clearly lower form. Also relaxed: the same site from a starting structure with bonded anions, 0.62 eV higher (its largest move is O's 1.22 Å, its shortest new contact is O–O at 1.29 Å and its highest filled level lies about 1.3 eV above the valence band); the same site from a starting structure with bonded anions, 1.23 eV higher (its largest move is O's 1.78 Å, its shortest new contact is O–O at 1.37 Å and its highest filled level lies about 1.4 eV above the valence band); the same site from a starting structure with an anion in the empty site, 1.46 eV higher (its largest move is O's 1.74 Å, its shortest new contact is O–O at 1.38 Å and its highest filled level lies about 1.7 eV above the valence band); the same site from a starting structure with bonded anions, 1.85 eV higher."]}, "run_times": {"this_property": ["The learned potential PET-OMat, relaxations of a supercell with a vacancy (95 atoms, 1 defect position): 3.0 min on 16 vCPUs (AMD EPYC).", "r²SCAN+U relaxation in a fixed cell, 19 runs (6 k-points, spin-polarised): from 88 s (96 atoms, 9 steps) to 24 min (95 atoms, 19 steps) on 16 vCPUs, summing to 86 min.", "r²SCAN+U single point, 3 runs (spin-polarised): from 6 s (24 atoms, 24 k-points) to 1.9 min (95 atoms, 18 k-points) on 16 vCPUs, summing to 2.5 min.", "r²SCAN+U relaxation in a fixed cell, with its SCF unconverged (95 atoms, 6 k-points, spin-polarised, 1 step): 21 min on 16 vCPUs (AMD EPYC).", "r²SCAN+U relaxation in a fixed cell (95 atoms, 6 k-points, spin-polarised, 16 steps): 3.3 h on 32 vCPUs (Intel Xeon).", "Together these used 136 vCPU-hours.", "Its runs, timed or not, include those on the perfect crystal, but not any shared ones behind its element's energy."]}}